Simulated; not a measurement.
{"formula": "Zr3Pt4", "space_group": "R-3", "property": "vacancy", "of": {"defect": "Zr vacancy", "charge": 0}, "method": {"name": "r²SCAN supercell, relaxed in a fixed cell", "program": "dft", "known_error": "In 25 pure metals the vacancy's energy was 0.3 eV from the measured one on average and up to 1.1 eV off; no alloy or metallic compound was checked, and of magnetic compounds only two oxides, whose O vacancies were 0.3 and 0.9 eV too high."}, "notes": ["It is in a supercell of 56 atoms that repeats every 10.4 Å.", "In the compound the chemical potential of Zr is at most its element's, and wherever it is lower, the vacancy costs less by as much.", "The values leave out spin–orbit coupling."], "caution": "Some of these results are doubtful; see the notes after them.", "values": {"formation_energy_with_its_atom_put_in_its_element_eV": 3.19, "the_same_with_no_atom_moved_eV": 3.95, "element_as": "ω-Zr (space group P6/mmm, lower in r²SCAN than its usual form)", "change_of_net_moment_muB": 0.0}, "structure": {"cell": {"a": 12.606, "c": 5.548}, "sites": [["Zr", "18f", 0.0432, 0.2158, 0.2274], ["Pt", "3a", 0, 0, 0], ["Pt", "3b", 0, 0, 0.5], ["Pt", "18f", 0.0539, 0.2703, 0.711]], "relaxed_in": "r²SCAN", "starting_structure": "a calculated one from the Materials Cloud three-dimensional crystals database, as copied in the data set Massive Atomic Diversity"}, "ground_state": {"method": "r²SCAN", "program": "dft", "energy_above_hull_meV_per_atom": 34, "magnetic_order": "none"}, "notes_on_the_results": {"notes": ["Relaxing moves the nearest atoms: 9 Pt by between 0.66 Å inwards and 0.13 Å outwards. The distances that shorten by 0.4 Å or more, to under 3.6 Å, are 2 Pt–Pt from 3.51 to 3.05 Å.", "One Zr lies 8.2 Å away, about as far as the supercell reaches, yet its bond to one Pt, which is 5.6 Å from the defect, goes from 2.83 to 2.96 Å. So the distortion may be that of the defect and its copies together, and a lone one's may differ. A learned potential (PET-OMat) gave DFT its first guess, and found no other low minimum by pushing the atoms around this vacancy. From the undistorted crystal, DFT reached the same energy."]}, "run_times": {"this_property": ["The learned potential PET-OMat, relaxations of a supercell with a vacancy (55 atoms, 1 defect position): 23 s on 16 vCPUs (Intel Xeon).", "r²SCAN relaxation in a fixed cell, 3 runs (3×3×3 k-mesh): from 2.2 min (56 atoms, 5 steps) to 3.0 min (55 atoms, 7 steps) on 16 vCPUs (AMD EPYC), summing to 7.7 min.", "r²SCAN single point, 8 runs: from 69 s (55 atoms, 3×3×3 k-mesh) to 4.4 min (56 atoms, 162 k-points) on 16 vCPUs (AMD EPYC), summing to 21 min.", "r²SCAN single point (14 atoms, 108 k-points): 13 s on 4 vCPUs (AMD EPYC).", "Together these used 7.7 vCPU-hours.", "Its runs, timed or not, include those on the perfect crystal, but not any shared ones behind its element's energy."]}}